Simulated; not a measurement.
{"material": "amorphous Ti₀.₆Hf₀.₄O₂ on monolayer WSe₂", "family": "amorphous insulators on monolayer channels", "design": {"channel": "WSe2", "host": "Ti", "guest": "Hf", "share": 0.4, "nitrogen": 0}, "what": "one periodic stack of amorphous Ti₀.₆Hf₀.₄O₂ and monolayer WSe₂, with two interfaces", "formula": "Hf16Ti24W12H8O84Se24", "method": "A stack is periodic, with one perfect trigonal prismatic sheet of 12 formula units between the two faces of a film of the insulator. The film was melted and quenched alone by the learned potential PET-MAD, with every mass set to 25 u, and four hydrogens on each face, which extra anions balance (two H₂O in an oxide). Restraints kept it within 21 Å, the anions apart, and each hydrogen on an anion near its face. That potential, with D3's dispersion, laid the sheet on the film and set the stack's height. Then r²SCAN+rVV10 relaxed its atoms for up to about eight steps at Γ, and r²SCAN at one other k-point lined up the sheet and the film's middle by the potentials at their atoms. The insulator's edges are medians over 6 cells of the glass alone, which PET-MAD quenched and r²SCAN relaxed. They are from PBE0 with 1/ε∞ of exact exchange, in one snapshot of PET-MAD's zero-point and 300 K vibrations. The sheet is cut from the 2H crystal, as r²SCAN+rVV10 relaxes that. Its edges are the free sheet's in HSE06, each moved as spin–orbit coupling moves r²SCAN's. The code is our DFT code, but for the crystal, the spin–orbit shifts and the glass's ε∞, which are VASP's.", "check_against_measurements": {"summary": "This method failed its check, against 20 barriers for holes by photoemission on MoS₂ and WS₂ of one or more layers. A change of insulator was 1.31 eV off (root mean square), where 0.5 was allowed and predicting no change gives 1.28. The values were 1.0 eV off, and the worst, one each of TiO₂ and ZnO, 2.5 eV. Three changes of channel on silica were 0.95 eV off, against 0.57. Six conduction edges by internal photoemission were from 0.4 eV too low to 1.4 eV too high. These figures are from before hydrogen was tethered to the anions in the melt. The channel's gap, which the barrier for electrons subtracts, is unchecked, as are the density, the permittivity and the bonds.", "properties": {}}, "caveats": ["The barriers rest on the dipoles of the film's faces, which the potential and the assumed amount of hydrogen set, and the standard errors leave that out. The potential feels no long-range field, and nothing keeps a film unpolarised. So a stack's barriers are for the film's middle, between faces whose own can differ by 2 eV. An insulator that is grown on a sheet may meet it quite differently, and its screening of the sheet's gap isn't included.", "A stack has a gap if r²SCAN gives it over 0.3 eV at its one k-point. The others are averaged in, and the mean is unsound if they are the majority.", "By our own rule, a cell is partly crystallised if its cations' strongest Bragg peak is over half a perfect crystal's. Glassy ones have 0.15 to 0.4 of it, and some lie between.", "The hybrid's gaps of these glasses can miss those of real films by about 2 eV either way. Silica's is 9.9 eV against a measured 8.9 (Afanas'ev and Stesmans, 2000).", "The quick quench leaves defects in some films, such as molecules of water, or silicon with under four anions."], "this_stack": {"electron_barrier_ev": -0.071, "hole_barrier_ev": 3.223, "r2scan_gap_at_one_k_point_ev": 1.308}, "mean_of_all_stacks": {"electron_barrier_ev": -0.011, "hole_barrier_ev": 3.162, "percent_with_a_gap": 100.0}, "partly_crystallised": false, "strongest_bragg_peak_of_the_cations": 0.253, "closest_pair_across_without_hydrogen": {"atoms": "Se–O", "angstrom": 2.96}, "hydrogens_on_no_anion": 0, "oxygens_with_two_or_more_hydrogens": 0, "quench_ps": 14.4, "structure_from_learned_potential": {"lattice_angstrom": [[11.424, 0.0, 0.0], [-5.712, 9.894, 0.0], [0.0, 0.0, 23.399]], "sites_fractional": [["W", 0.1501, 0.6582, 0.0751], ["Se", 0.8153, 0.3253, 0.0032], ["Se", 0.8164, 0.3247, 0.1456], ["W", 0.3161, 0.9915, 0.0754], ["Se", 0.9825, 0.6586, 0.005], ["Se", 0.9829, 0.6579, 0.1459], ["W", 0.1488, 0.1582, 0.0746], ["Se", 0.8176, 0.824, 0.0041], ["Se", 0.8155, 0.8253, 0.1461], ["W", 0.3164, 0.4929, 0.0738], ["Se", 0.9821, 0.1577, 0.0033], ["Se", 0.9804, 0.1573, 0.1441], ["W", 0.4819, 0.8246, 0.0748], ["Se", 0.1494, 0.4925, 0.003], ["Se", 0.1494, 0.4903, 0.1453], ["W", 0.484, 0.3252, 0.0741], ["Se", 0.1496, 0.9914, 0.0048], ["Se", 0.1497, 0.9934, 0.1466], ["W", 0.6495, 0.6584, 0.0748], ["Se", 0.3164, 0.3247, 0.0031], ["Se", 0.3177, 0.3264, 0.144], ["W", 0.8149, 0.9904, 0.0742], ["Se", 0.4839, 0.6594, 0.0032], ["Se", 0.4821, 0.658, 0.1455], ["W", 0.6494, 0.1584, 0.0748], ["Se", 0.3155, 0.8251, 0.0038], ["Se", 0.3162, 0.8248, 0.1464], ["W", 0.8153, 0.4909, 0.0749], ["Se", 0.4824, 0.1573, 0.004], ["Se", 0.4833, 0.1592, 0.1459], ["W", 0.9832, 0.8257, 0.0757], ["Se", 0.6501, 0.4924, 0.0036], ["Se", 0.6487, 0.4912, 0.1455], ["W", 0.9823, 0.3252, 0.074], ["Se", 0.6486, 0.9914, 0.004], ["Se", 0.6492, 0.9912, 0.1458], ["O", 0.7005, 0.5366, 0.614], ["O", 0.9502, 0.8934, 0.3217], ["O", 0.326, 0.7031, 0.465], ["O", 0.3352, 0.382, 0.5418], ["Ti", 0.9219, 0.5876, 0.4475], ["Ti", 0.979, 0.0051, 0.3793], ["O", 0.8772, 0.7985, 0.809], ["O", 0.3748, 0.1863, 0.5701], ["Hf", 0.1604, 0.9693, 0.8367], ["O", 0.2038, 0.7137, 0.3632], ["Ti", 0.6063, 0.4975, 0.4487], ["O", 0.7221, 0.8878, 0.8871], ["Hf", 0.0552, 0.959, 0.6323], ["Ti", 0.5156, 0.7109, 0.7574], ["Ti", 0.1625, 0.8388, 0.3905], ["O", 0.2037, 0.7677, 0.6988], ["Ti", 0.7067, 0.6223, 0.7899], ["O", 0.7367, 0.0447, 0.6214], ["Ti", 0.4013, 0.1623, 0.6863], ["O", 0.3328, 0.9159, 0.535], ["O", 0.0264, 0.5108, 0.7507], ["O", 0.4221, 0.2263, 0.7615], ["Ti", 0.2042, 0.1915, 0.5453], ["O", 0.0811, 0.0353, 0.7728], ["O", 0.5329, 0.8446, 0.3947], ["Ti", 0.0919, 0.2716, 0.3243], ["O", 0.9157, 0.5367, 0.6549], ["O", 0.1911, 0.5325, 0.6578], ["O", 0.0868, 0.1067, 0.8726], ["O", 0.8559, 0.032, 0.7765], ["Ti", 0.902, 0.903, 0.7462], ["O", 0.588, 0.2827, 0.6544], ["O", 0.9426, 0.53, 0.8769], ["Ti", 0.2145, 0.7353, 0.5322], ["O", 0.1001, 0.3961, 0.8245], ["O", 0.8187, 0.8942, 0.4277], ["O", 0.5294, 0.1467, 0.4701], ["Ti", 0.6478, 0.7713, 0.3996], ["O", 0.483, 0.7899, 0.6856], ["O", 0.2463, 0.418, 0.358], ["O", 0.616, 0.4709, 0.7365], ["Ti", 0.6423, 0.138, 0.6439], ["O", 0.4808, 0.5787, 0.5976], ["O", 0.0566, 0.931, 0.4312], ["Ti", 0.3895, 0.6448, 0.6408], ["O", 0.3253, 0.6742, 0.7761], ["O", 0.4481, 0.3889, 0.4151], ["O", 0.0428, 0.8309, 0.896], ["O", 0.2345, 0.4486, 0.4589], ["O", 0.0432, 0.4183, 0.3271], ["O", 0.5817, 0.3375, 0.8783], ["O", 0.981, 0.3183, 0.59], ["O", 0.0872, 0.6874, 0.5882], ["O", 0.34, 0.9758, 0.7978], ["Hf", 0.0455, 0.1956, 0.8042], ["Hf", 0.3744, 0.8659, 0.7423], ["Ti", 0.3682, 0.081, 0.5021], ["O", 0.5485, 0.633, 0.4696], ["O", 0.5919, 0.4017, 0.5189], ["O", 0.3651, 0.7126, 0.5741], ["Ti", 0.4232, 0.4037, 0.7457], ["Ti", 0.2646, 0.2995, 0.4266], ["Hf", 0.4996, 0.4012, 0.595], ["O", 0.5841, 0.9272, 0.5037], ["Hf", 0.3816, 0.5792, 0.5175], ["O", 0.6429, 0.1664, 0.5679], ["O", 0.4818, 0.0401, 0.6898], ["O", 0.8506, 0.9838, 0.5344], ["Hf", 0.7158, 0.0134, 0.8339], ["Hf", 0.7037, 0.3035, 0.5017], ["O", 0.8036, 0.6148, 0.2688], ["O", 0.7997, 0.2567, 0.6783], ["O", 0.8743, 0.47, 0.5391], ["O", 0.3264, 0.9447, 0.4291], ["O", 0.8758, 0.2039, 0.8477], ["O", 0.1245, 0.2405, 0.2526], ["O", 0.7333, 0.3063, 0.7814], ["O", 0.9808, 0.8127, 0.6991], ["O", 0.3949, 0.5418, 0.7092], ["O", 0.1029, 0.1673, 0.6112], ["O", 0.0096, 0.4651, 0.438], ["Ti", 0.451, 0.8863, 0.4494], ["O", 0.6964, 0.7619, 0.7418], ["Hf", 0.9331, 0.8762, 0.502], ["O", 0.5548, 0.8894, 0.7857], ["O", 0.9492, 0.6801, 0.381], ["O", 0.851, 0.5808, 0.7666], ["O", 0.2833, 0.1683, 0.4686], ["Hf", 0.7515, 0.4111, 0.7103], ["Ti", 0.0366, 0.6922, 0.7288], ["O", 0.2056, 0.9412, 0.3271], ["Ti", 0.049, 0.5084, 0.6114], ["Hf", 0.1938, 0.482, 0.749], ["O", 0.3185, 0.1058, 0.881], ["O", 0.6908, 0.7767, 0.3268], ["Ti", 0.8619, 0.6106, 0.5829], ["Hf", 0.0279, 0.3471, 0.5022], ["O", 0.0945, 0.2146, 0.489], ["Ti", 0.8207, 0.7144, 0.3307], ["O", 0.8399, 0.6649, 0.4953], ["O", 0.0894, 0.7701, 0.7995], ["O", 0.2563, 0.3355, 0.7777], ["O", 0.0982, 0.7227, 0.4731], ["Hf", 0.9373, 0.1754, 0.6533], ["Ti", 0.7354, 0.0475, 0.5387], ["Hf", 0.1823, 0.544, 0.3927], ["O", 0.7435, 0.4339, 0.4337], ["O", 0.5942, 0.0871, 0.8717], ["O", 0.116, 0.9947, 0.5451], ["Ti", 0.9351, 0.6812, 0.8548], ["O", 0.0384, 0.2736, 0.7221], ["O", 0.6962, 0.6218, 0.3916], ["O", 0.2366, 0.0339, 0.6694], ["O", 0.7421, 0.5981, 0.8642], ["O", 0.1495, 0.5286, 0.542], ["O", 0.918, 0.9914, 0.6723], ["O", 0.8245, 0.211, 0.4909], ["O", 0.9345, 0.1343, 0.3511], ["Hf", 0.9181, 0.395, 0.8204], ["O", 0.3893, 0.3246, 0.6699], ["Hf", 0.4809, 0.1721, 0.8362], ["O", 0.1615, 0.1711, 0.3707], ["O", 0.9155, 0.7939, 0.5858], ["O", 0.5156, 0.5708, 0.8012], ["H", 0.2234, 0.0332, 0.3275], ["H", 0.9505, 0.3968, 0.3298], ["H", 0.2107, 0.2911, 0.2335], ["H", 0.8679, 0.6352, 0.2382], ["H", 0.1266, 0.1487, 0.9085], ["H", 0.6472, 0.1528, 0.9008], ["H", 0.7716, 0.8404, 0.8826], ["H", 0.6471, 0.435, 0.878]]}, "structure_after_r2scan": {"lattice_angstrom": [[11.424, 0.0, 0.0], [-5.712, 9.894, 0.0], [0.0, 0.0, 23.399]], "sites_fractional": [["W", 0.139, 0.6545, 0.0747], ["Se", 0.804, 0.3217, 0.0029], ["Se", 0.8054, 0.3215, 0.1462], ["W", 0.3047, 0.9882, 0.0753], ["Se", 0.9709, 0.6553, 0.0049], ["Se", 0.9721, 0.6544, 0.1459], ["W", 0.1374, 0.1548, 0.0748], ["Se", 0.8066, 0.8205, 0.0039], ["Se", 0.8038, 0.8214, 0.1466], ["W", 0.3048, 0.4893, 0.0737], ["Se", 0.9705, 0.1544, 0.0029], ["Se", 0.9688, 0.1539, 0.1451], ["W", 0.4709, 0.8214, 0.0744], ["Se", 0.138, 0.4888, 0.0023], ["Se", 0.1383, 0.4872, 0.1458], ["W", 0.4731, 0.3217, 0.074], ["Se", 0.1383, 0.9885, 0.0045], ["Se", 0.1389, 0.99, 0.1472], ["W", 0.6381, 0.6544, 0.0746], ["Se", 0.3051, 0.3213, 0.0027], ["Se", 0.307, 0.3233, 0.1441], ["W", 0.804, 0.9871, 0.0743], ["Se", 0.4724, 0.6557, 0.0026], ["Se", 0.471, 0.6549, 0.1457], ["W", 0.6384, 0.1548, 0.075], ["Se", 0.3041, 0.8219, 0.003], ["Se", 0.3051, 0.8213, 0.1463], ["W", 0.8035, 0.4874, 0.075], ["Se", 0.4717, 0.1538, 0.0036], ["Se", 0.472, 0.1553, 0.1463], ["W", 0.9722, 0.8228, 0.0758], ["Se", 0.6388, 0.4887, 0.0029], ["Se", 0.6371, 0.4876, 0.1462], ["W", 0.9714, 0.3219, 0.074], ["Se", 0.6379, 0.9882, 0.0036], ["Se", 0.6379, 0.9873, 0.146], ["O", 0.7068, 0.5357, 0.6166], ["O", 0.9572, 0.8879, 0.3202], ["O", 0.3293, 0.7024, 0.4661], ["O", 0.3388, 0.3842, 0.5427], ["Ti", 0.927, 0.589, 0.4479], ["Ti", 0.9847, 0.0003, 0.3776], ["O", 0.8813, 0.799, 0.807], ["O", 0.3787, 0.1907, 0.5696], ["Hf", 0.1582, 0.9712, 0.8368], ["O", 0.2108, 0.7146, 0.3648], ["Ti", 0.611, 0.4996, 0.4499], ["O", 0.7243, 0.8922, 0.8855], ["Hf", 0.0562, 0.9598, 0.6327], ["Ti", 0.5172, 0.7132, 0.7583], ["Ti", 0.1684, 0.839, 0.3918], ["O", 0.2073, 0.7697, 0.6999], ["Ti", 0.7103, 0.6245, 0.7893], ["O", 0.7397, 0.0482, 0.6186], ["Ti", 0.4027, 0.1642, 0.6876], ["O", 0.3333, 0.9206, 0.5377], ["O", 0.0307, 0.5146, 0.7512], ["O", 0.4225, 0.2283, 0.7621], ["Ti", 0.2085, 0.1932, 0.5461], ["O", 0.0808, 0.0383, 0.772], ["O", 0.5288, 0.8261, 0.3893], ["Ti", 0.0944, 0.2664, 0.3242], ["O", 0.9218, 0.5379, 0.6545], ["O", 0.1977, 0.5369, 0.6578], ["O", 0.0864, 0.1082, 0.8722], ["O", 0.8553, 0.0345, 0.776], ["Ti", 0.9009, 0.9062, 0.746], ["O", 0.5886, 0.2824, 0.654], ["O", 0.9456, 0.5339, 0.8761], ["Ti", 0.2224, 0.741, 0.5329], ["O", 0.1034, 0.399, 0.8241], ["O", 0.8243, 0.8907, 0.4258], ["O", 0.5334, 0.1623, 0.4674], ["Ti", 0.6545, 0.7669, 0.3966], ["O", 0.4865, 0.7932, 0.6857], ["O", 0.2485, 0.4122, 0.3593], ["O", 0.6183, 0.4714, 0.7368], ["Ti", 0.6418, 0.1375, 0.6427], ["O", 0.487, 0.5807, 0.598], ["O", 0.0616, 0.929, 0.4317], ["Ti", 0.3961, 0.6479, 0.6412], ["O", 0.3292, 0.6764, 0.7765], ["O", 0.4511, 0.3884, 0.4178], ["O", 0.0415, 0.8352, 0.8963], ["O", 0.2407, 0.4516, 0.4591], ["O", 0.049, 0.4162, 0.3273], ["O", 0.5741, 0.3444, 0.8732], ["O", 0.9865, 0.3228, 0.5907], ["O", 0.0911, 0.6891, 0.5878], ["O", 0.3403, 0.9793, 0.7964], ["Hf", 0.0461, 0.1982, 0.8046], ["Hf", 0.3784, 0.8696, 0.7427], ["Ti", 0.3752, 0.0857, 0.5019], ["O", 0.5545, 0.6332, 0.4704], ["O", 0.5997, 0.408, 0.5204], ["O", 0.3723, 0.7161, 0.574], ["Ti", 0.427, 0.4069, 0.7473], ["Ti", 0.2666, 0.2996, 0.427], ["Hf", 0.5045, 0.4032, 0.5964], ["O", 0.5875, 0.9326, 0.4978], ["Hf", 0.387, 0.5804, 0.5181], ["O", 0.6375, 0.1645, 0.5664], ["O", 0.4843, 0.0417, 0.6899], ["O", 0.8512, 0.9832, 0.5317], ["Hf", 0.7171, 0.0183, 0.8346], ["Hf", 0.7077, 0.3061, 0.5024], ["O", 0.8081, 0.6041, 0.2702], ["O", 0.8001, 0.2564, 0.6768], ["O", 0.8798, 0.4728, 0.539], ["O", 0.3356, 0.9437, 0.43], ["O", 0.8793, 0.207, 0.8474], ["O", 0.1259, 0.2311, 0.2536], ["O", 0.7394, 0.3094, 0.7796], ["O", 0.9845, 0.8156, 0.6991], ["O", 0.3994, 0.5446, 0.7094], ["O", 0.1034, 0.1688, 0.6112], ["O", 0.0159, 0.4673, 0.4385], ["Ti", 0.4541, 0.8775, 0.4436], ["O", 0.6982, 0.7637, 0.7416], ["Hf", 0.9372, 0.8763, 0.5017], ["O", 0.5575, 0.8926, 0.7856], ["O", 0.9554, 0.6803, 0.3813], ["O", 0.8532, 0.5824, 0.7646], ["O", 0.2836, 0.1661, 0.4692], ["Hf", 0.7543, 0.4126, 0.7094], ["Ti", 0.0398, 0.6956, 0.73], ["O", 0.2151, 0.9491, 0.3312], ["Ti", 0.0557, 0.5114, 0.612], ["Hf", 0.1967, 0.4842, 0.7491], ["O", 0.315, 0.1039, 0.8819], ["O", 0.6982, 0.7729, 0.3244], ["Ti", 0.8676, 0.6117, 0.584], ["Hf", 0.0337, 0.351, 0.5029], ["O", 0.0997, 0.2182, 0.4891], ["Ti", 0.8274, 0.7096, 0.3296], ["O", 0.8432, 0.6656, 0.4947], ["O", 0.0914, 0.7719, 0.8007], ["O", 0.2581, 0.3383, 0.7775], ["O", 0.1044, 0.7261, 0.4734], ["Hf", 0.9394, 0.177, 0.6533], ["Ti", 0.7376, 0.0478, 0.5366], ["Hf", 0.1864, 0.5418, 0.3921], ["O", 0.7503, 0.4362, 0.4347], ["O", 0.594, 0.0902, 0.872], ["O", 0.1167, 0.9966, 0.546], ["Ti", 0.9369, 0.6846, 0.8561], ["O", 0.0398, 0.2762, 0.7216], ["O", 0.6992, 0.6179, 0.3904], ["O", 0.2388, 0.0368, 0.6687], ["O", 0.7439, 0.6025, 0.8636], ["O", 0.1556, 0.5318, 0.5423], ["O", 0.9177, 0.9921, 0.6717], ["O", 0.8294, 0.2141, 0.4927], ["O", 0.9377, 0.1278, 0.3515], ["Hf", 0.9216, 0.398, 0.8207], ["O", 0.3931, 0.3271, 0.6704], ["Hf", 0.4774, 0.1718, 0.838], ["O", 0.1655, 0.1682, 0.3712], ["O", 0.918, 0.7939, 0.5856], ["O", 0.5179, 0.5725, 0.8011], ["H", 0.2396, 0.0432, 0.3303], ["H", 0.9581, 0.4002, 0.3247], ["H", 0.2103, 0.2764, 0.2325], ["H", 0.8688, 0.6232, 0.2379], ["H", 0.1216, 0.1451, 0.9095], ["H", 0.6308, 0.1343, 0.9084], ["H", 0.7773, 0.8487, 0.8905], ["H", 0.6373, 0.4414, 0.878]]}, "definitions": "The barrier for holes is the channel's valence edge less the insulator's, and that for electrons is the insulator's conduction edge less the channel's. By our own rule, the glass's valence edge passes over one filled level for every 20 anions, which in oxides usually puts it 0.2 to 0.7 eV under the highest, and with nitrogen can put it further. Its conduction edge passes over up to as many empty levels that are spread over fewer than ten atoms.", "run_times": ["r²SCAN and HSE06 on the channel in our DFT code, 2 runs (3 to 12 atoms): 24 to 45 s each on 16 vCPUs (AMD EPYC, Intel Xeon).", "melt, quench and vibrations of the glass with PET-MAD, 6 runs (105 atoms): 894 to 1,101 s each on 4 vCPUs (Intel Xeon).", "r²SCAN relaxation of the glass in our DFT code, 6 runs (105 atoms): 194 to 494 s each on 16 vCPUs (AMD EPYC).", "levels of the glass in our DFT code, once with HSE06 and twice with dielectric-dependent PBE0, 6 runs (105 atoms): 345 to 821 s each on 16 vCPUs (AMD EPYC, Intel Xeon).", "melt and quench of the film with PET-MAD, 16 runs (132 atoms): 2,167 to 2,782 s each on 4 vCPUs (AMD EPYC).", "relaxation of the sheet on the film with PET-MAD and D3, 16 runs (168 atoms): 325 to 737 s each on 4 vCPUs (AMD EPYC, Intel Xeon).", "r²SCAN+rVV10 relaxation of the stack in our DFT code, 16 runs (168 atoms): 107 to 567 s each on 16 vCPUs (AMD EPYC, Intel Xeon)."]}